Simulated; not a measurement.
{"formula": "Fr2NaYbF6", "space_group": "Fm-3m", "property": "electric field gradients and quadrupole couplings", "method": {"name": "r²SCAN", "program": "dft", "known_error": "In our tests on 74 crystals, none a known magnet or with a U, 83 quadrupole couplings lay typically 10% from the measured ones, but small ones can be far off, and in four salts with nearly degenerate d orbitals Fe's Mössbauer splittings were mostly 1.6 to 3 times too large."}, "notes": ["The gradients are for atoms at rest. Vzz is the tensor's principal value of largest size. A coupling is the size of eQVzz/h, for the isotope's tabulated quadrupole moment Q (Stone, IAEA, INDC(NDS)-0833, 2021).", "Spin–orbit coupling is left out, which can move the gradients at and beside Yb. In our tests it moved some heavy elements' by next to nothing, and Bi's in Bi₂Se₃ by over half.", "We haven't compared a gradient at Fr with measurement, so the known error doesn't cover it.", "The gradients are those of the magnetic state, whose order, uneven filling of the orbitals or slight distortion can give a site a gradient or an asymmetry that the structure's symmetry forbids. Where it makes a site's atoms differ, the largest is given. An NQR line leaves out the hyperfine field of that order, which would split it.", "The remaining notes are on the crystal's structure and ground state.", "Nearly all the compounds of Fr from which the hull is built are copies of like elements' compounds, so a missing competing phase is likelier than usual.", "r²SCAN binds trivalent Yb too weakly, by about 0.6 eV for each Yb atom beyond its usual error, and divalent YbCl₂ by 0.4, in our tests against measurement. It also puts Yb's filled 4f levels too high, which narrows the gap of a compound of divalent Yb or closes it.", "Beside the open 4f shell of trivalent Ce, Eu or Yb, the gap in r²SCAN usually opens at the 4f levels, and was 4 to 8 times too narrow in our tests on five oxides.", "With spin–orbit coupling a gap in r²SCAN is usually too narrow, so it needn't be nearer the real one than the gap without.", "r²SCAN can choose the wrong magnetic order, or give one to a crystal that really has none."], "caution": "The crystal's structure or ground state is in some doubt; see the notes after the results.", "values": {"sites": {"Fr": {"Vzz_1e21_V_per_m2": -0.083, "asymmetry": 0.0}, "Na": {"Vzz_1e21_V_per_m2": -0.024, "asymmetry": 0.0, "isotope": "23Na", "quadrupole_coupling_size_MHz": 0.06, "highest_NQR_line_MHz": 0.03}, "Yb": {"Vzz_1e21_V_per_m2": null}, "F": {"Vzz_1e21_V_per_m2": 2.32, "asymmetry": 0.09, "Vzz_axis": "along its bonds to Na and Yb"}}}, "structure": {"cell": {"a": 9.098}, "sites": [["Fr", "8c", 0.25, 0.25, 0.25], ["Na", "4a", 0, 0, 0], ["Yb", "4b", 0.5, 0.5, 0.5], ["F", "24e", 0.2633, 0, 0]], "relaxed_in": "r²SCAN", "starting_structure": "a guess, made by putting other elements into another crystal's structure, with its cell estimated from like compounds, by learned potentials and a fit to DFT's volumes"}, "ground_state": {"method": "r²SCAN", "program": "dft", "energy_above_hull_meV_per_atom": 0, "magnetic_order": "ferromagnetic", "kind_of_order_is_decided_in_this_method": false}, "notes_on_the_results": {"notes": ["In 10²¹ V/m², Vzz comes out as −1.16 (asymmetry 0.00) at Yb. That isn't given as a value, since the f shell may be partly filled, and this calculation can't be relied on for which of its orbitals are filled.", "Among the atoms of F, Vzz lies along 3 different directions.", "By Löwdin's projections, F's p orbital along the axis of Vzz holds 1.89 electrons, and the two across it 1.91 each on average. These counts move charge from anions to cations, so they compare only between sites with like neighbours, and to about 0.03 electron. In our tests an imbalance of under 0.2 electron followed the gradient poorly.", "The remaining notes are on the crystal's structure and ground state.", "A distortion to a lower symmetry strains the crystal by up to 0.2% and shifts atoms by up to 0.01 Å, which is averaged out in the structure that is given."]}, "run_times": {"this_property": ["r²SCAN single point with electric field gradients (10 atoms, 6×6×6 k-mesh, spin-polarised): 43 s on 4 vCPUs (Intel Xeon).", "r²SCAN single point (10 atoms, 6×6×6 k-mesh, spin-polarised): 90 s on 4 vCPUs (Intel Xeon).", "Together these used 8.9 vCPU-minutes."]}}